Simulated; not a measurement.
{"reaction": "Ti(NEtMe)4 + H2S → Ti(NEtMe)3(SH) + HNEtMe", "what": "Exchange of NEtMe in tetrakis(ethylmethylamido)titanium with H2S, in the gas", "ligands": {"NEtMe": "ethylmethylamido", "SH": "sulfanyl"}, "about": "Each species is calculated as one uncharged molecule in vacuum, in its lowest form found, whatever its form in a real solid, liquid or vapour. Molecules are chosen to fill series, and some have never been made.", "series": ["Exchange of NEtMe in M(NEtMe)4 with H2S, in the gas", "Exchange of X in TiX4 with H2S, in the gas", "Exchange of NEtMe in Ti(NEtMe)4 with a co-reactant, in the gas"], "method": {"program": "The DFT code, in Gaussian basis sets, with all electrons and scalar relativity (X2C).", "structures": "Shapes, conformers and spins were searched with the learned potential OrbMol-v2. The lowest few of each spin were then relaxed in PBE0-D3(BJ), which also gave the harmonic vibrations. That used x2c-TZVPPall on C and H, and the energies' basis on other atoms.", "energies": "Single points on those structures, each with a search for lower electronic states, in x2c-TZVPPall (quadruple zeta from K on) with added diffuse functions, and with no counterpoise correction. Open shells are unrestricted, and so is a singlet where that lowers it. Each species has the spin that is lowest in ωB97M-V, which is the main method. ωB97M(2) is a double hybrid.", "thermal_terms": "An ideal gas at 1 bar, of rigid rotors with PBE0-D3(BJ)'s unscaled harmonic vibrations. The entropy of modes under about 100 cm⁻¹ is damped by Grimme's formula. Only one conformer counts, so entropies and free energies of floppy molecules are rough. All the methods share these terms, and the spin–orbit shift.", "charges_and_bond_orders": "Intrinsic charges and spin populations come from the DFT code's own form of intrinsic atomic orbitals, and bond orders are Wiberg–Mayer indices in similar orbitals.", "spin_orbit_coupling": "Only degenerate radicals' first-order lowering is counted, from their PBE0 orbitals, or for a free atom from the DFT code's built-in PBE atom."}, "check_against_measurements": "This reaction counts as unchecked, as the check had too few cases like it. On 30 measured exchange enthalpies (nearly all the mean, per ligand, of replacing all of a centre's halides, methyls or hydrides with HF or water), ωB97M-V is off by a mean of 5 kJ/mol (11%), and passes the marks that were set beforehand.", "check_of_the_search": "Of 139 random reactions that were searched again, with 2.5 times the effort and other random starts, 0 of 263 species and 2 of 32 saddles came out over 4 kJ/mol lower. The largest fall in a barrier was 41 kJ/mol (13%). The reaction enthalpies moved by a mean of 0.1 kJ/mol (0.04%). That leaves out 1 whose repeat hadn't ended.", "products_less_reactants": {"enthalpy_at_298_K_kJ_per_mol": {"ωB97M-V": -40.6, "PBE0-D3(BJ)": -45.9, "r²SCAN-D4": -46.0, "ωB97M(2)": -46.5}, "agreement": "The 4 values agree on its sign. They span 6 kJ/mol, or 14% of ωB97M-V's.", "its_parts_kJ_per_mol": {"ωB97M-V electronic energy": -51.6, "spin–orbit shift": 0.0, "PBE0-D3(BJ) zero-point energy": 14.4, "heating to 298 K": -3.4}, "PBE0-D3(BJ)_entropy_at_298_K_J_per_mol_K": 28, "ωB97M-V_Gibbs_energy_at_1_bar_kJ_per_mol": {"298 K": -49, "500 K": -57, "700 K": -64}, "D3(BJ)_dispersion's_part_of_PBE0's_value_kJ_per_mol": 12.0}, "barrier": {"path": "One step, in the reactant's spin, in which one molecule of the co-reactant binds to the centre, and passes a hydrogen to the leaving ligand's donor atom. No other mechanism was searched, and one may be faster. Any complex of the two reactants isn't calculated here. Where a Lewis acid meets a base such as NH3 or H2O, the barrier from their complex can be higher by 100 kJ/mol or more.", "search": "It's the lowest found in 128 tries with the learned potential OrbMol-v2, refined in PBE0-D3(BJ). Only the potential's own saddle, which lies close by, was followed downhill to both sides.", "check_against_measurements": "This kind of step is unchecked, as the check had no such case. A check on 9 measured activation energies (of β-hydride elimination from alkyls of B, Al and Ga, and of the decay of SiH4, Si2H6 and GeH4) missed its marks, as only 5 gave a saddle in PBE0. With ωB97M-V added for such saddles, 9 of the same cases give one, and ωB97M-V is off by a mean of 10 kJ/mol (6.3%), and most on Si2H6, whose saddle lies under its products. Its changes between like molecules are 83% off, and too few are clear for a verdict.", "from_the_separate_reactants_to_the_saddle_without_tunnelling": {"enthalpy_at_298_K_kJ_per_mol": {"ωB97M-V": 10.0, "PBE0-D3(BJ)": -5.4, "r²SCAN-D4": -7.9, "ωB97M(2)": 7.4}, "agreement": "The 4 values disagree on its sign. They span 18 kJ/mol, or 179% of ωB97M-V's.", "its_parts_kJ_per_mol": {"ωB97M-V electronic energy": 9.7, "spin–orbit shift": 0.0, "PBE0-D3(BJ) zero-point energy": 4.3, "heating to 298 K": -4.1}, "PBE0-D3(BJ)_entropy_at_298_K_J_per_mol_K": -168, "ωB97M-V_Gibbs_energy_at_1_bar_kJ_per_mol": {"298 K": 60, "500 K": 94, "700 K": 128}, "D3(BJ)_dispersion's_part_of_PBE0's_value_kJ_per_mol": -23.9}, "saddle_in_PBE0-D3(BJ)": {"imaginary_wavenumber_cm⁻¹": 782, "breaking": [{"bond": "S–H", "length_Å": 1.589, "order": 0.56}, {"bond": "Ti–N", "length_Å": 2.041, "order": 0.58}], "forming": [{"bond": "N–H", "length_Å": 1.366, "order": 0.37}, {"bond": "Ti–S", "length_Å": 3.882, "order": 0.04}], "moving_hydrogen's_intrinsic_charge_e": 0.17, "centre's_intrinsic_charge_e": 1.33, "atoms_Å": "Ti 0.000 0.000 0.000; C 3.278 -0.026 1.238; C 2.964 1.007 0.179; N 1.545 1.332 0.069; C 1.373 2.419 -0.888; H 2.811 -0.987 1.022; H 2.924 0.306 2.215; H 4.357 -0.176 1.300; H 3.345 0.677 -0.798; H 3.502 1.935 0.417; H 1.979 3.283 -0.592; H 1.663 2.120 -1.901; H 0.336 2.755 -0.905; C 1.362 -3.577 1.270; C 0.061 -2.820 1.047; N 0.159 -1.390 1.251; C 0.299 -0.998 2.637; H 2.128 -3.248 0.565; H 1.206 -4.648 1.124; H 1.748 -3.434 2.280; H -0.710 -3.223 1.719; H -0.288 -2.999 0.029; H -0.551 -1.356 3.234; H 1.216 -1.394 3.087; H 0.348 0.093 2.738; C -3.603 -0.136 1.303; C -2.448 0.837 1.478; N -1.604 0.932 0.303; C -2.120 1.837 -0.697; H -4.238 0.140 0.458; H -4.230 -0.157 2.197; H -3.222 -1.143 1.125; H -2.827 1.836 1.727; H -1.841 0.531 2.331; H -1.501 1.826 -1.598; H -2.149 2.868 -0.323; H -3.137 1.565 -1.006; C -1.754 -2.371 -2.656; C -1.154 -0.973 -2.641; N -0.075 -0.813 -1.694; C 1.164 -1.443 -2.088; H -1.012 -3.130 -2.909; H -2.556 -2.434 -3.395; H -2.173 -2.614 -1.678; H -0.797 -0.715 -3.650; H -1.941 -0.257 -2.395; H 1.535 -1.041 -3.040; H 1.071 -2.530 -2.194; H 1.943 -1.265 -1.338; S 0.866 2.814 2.530; H 1.248 1.971 1.239; H 2.062 2.649 3.116"}}, "rates": {"method": "Transition-state theory for this one path, with no tunnelling or recrossing, for a free precursor molecule in 100 Pa of the co-reactant. It's capped where the step or its reverse would outrun the collisions of hard spheres 5 Å across. Where the two bind by over about 90 kJ/mol, most of the precursor can be held as their complex, and reacts more slowly than this. It's the forward rate alone, in the high-pressure limit, so a small molecule at a reactor's pressure can be far slower, and a surface far faster. The rates aren't checked against measurements, and an error of 10 kJ/mol changes one 8-fold at 300 °C. The methods share their entropies, whose error can be tenfold too, and isn't in the spread.", "200 °C": {"log10_of_the_rate_per_s": {"ωB97M-V": 0.1, "PBE0-D3(BJ)": 1.8, "r²SCAN-D4": 2.1, "ωB97M(2)": 0.4}, "spread_across_methods_in_powers_of_ten": 2.0, "in_ωB97M-V": {"set_by": "the saddle", "ΔH_kJ_per_mol": 11, "log10_of_the_prefactor_of_exp(−ΔH/RT)_per_s": 1.3}}, "300 °C": {"log10_of_the_rate_per_s": {"ωB97M-V": 0.4, "PBE0-D3(BJ)": 1.8, "r²SCAN-D4": 2.0, "ωB97M(2)": 0.6}, "spread_across_methods_in_powers_of_ten": 1.6, "in_ωB97M-V": {"set_by": "the saddle", "ΔH_kJ_per_mol": 11, "log10_of_the_prefactor_of_exp(−ΔH/RT)_per_s": 1.4}}, "400 °C": {"log10_of_the_rate_per_s": {"ωB97M-V": 0.6, "PBE0-D3(BJ)": 1.8, "r²SCAN-D4": 2.0, "ωB97M(2)": 0.8}, "spread_across_methods_in_powers_of_ten": 1.4, "in_ωB97M-V": {"set_by": "the saddle", "ΔH_kJ_per_mol": 12, "log10_of_the_prefactor_of_exp(−ΔH/RT)_per_s": 1.5}}}, "species": [{"species": "Ti(NEtMe)4", "name": "tetrakis(ethylmethylamido)titanium", "formula": "C12H32N4Ti", "spin": "singlet", "starts_relaxed": {"by the learned potential": 48, "by DFT, until clearly higher": 2}, "in_PBE0-D3(BJ)": {"bonds_to_the_centre": [{"ligand": "NEtMe", "count": 4, "distances_Å": {"Ti–N": 1.903}, "bond_order": 0.96, "relaxed_force_constant_N_per_m": 300, "ligand's_intrinsic_charge_e": -0.33}], "angles_degrees": {"N–Ti–N": [109, 110]}, "centre's_charge_e": {"intrinsic": 1.32, "Bader": 2.12}, "dipole_moment_D": 0.1, "highest_filled_level_eV": -5.7, "orbital_gap_eV": 5.26, "zero_point_energy_kJ_per_mol": 1155.6, "entropy_at_298_K_J_per_mol_K": 714, "strongest_harmonic_infrared_bands_[cm⁻¹,km/mol]": [[910, 160], [1018, 405], [2959, 164], [2969, 560], [3120, 181]], "atoms_Å": "Ti 0.000 0.000 0.000; C 3.824 1.124 -0.043; C 2.542 1.394 -0.819; N 1.346 1.345 -0.012; C 1.185 2.476 0.869; H 3.786 0.136 0.421; H 3.981 1.861 0.747; H 4.691 1.159 -0.706; H 2.448 0.657 -1.621; H 2.617 2.377 -1.309; H 1.965 2.529 1.641; H 1.209 3.425 0.314; H 0.224 2.422 1.387; C 0.140 -3.539 1.696; C -0.631 -2.227 1.670; N 0.192 -1.040 1.581; C 1.014 -0.799 2.735; H 0.758 -3.638 0.803; H -0.550 -4.386 1.731; H 0.790 -3.607 2.569; H -1.272 -2.167 2.564; H -1.315 -2.242 0.812; H 0.414 -0.781 3.658; H 1.794 -1.560 2.870; H 1.516 0.165 2.644; C -4.020 -0.152 0.178; C -2.849 0.539 0.865; N -1.727 0.800 -0.004; C -1.958 1.853 -0.962; H -4.423 0.451 -0.638; H -4.830 -0.333 0.887; H -3.706 -1.112 -0.237; H -3.200 1.484 1.309; H -2.505 -0.082 1.696; H -1.040 2.071 -1.518; H -2.271 2.785 -0.469; H -2.729 1.597 -1.701; C -1.557 -2.440 -2.688; C -0.692 -1.188 -2.681; N 0.198 -1.095 -1.547; C 1.332 -1.982 -1.619; H -0.953 -3.349 -2.703; H -2.205 -2.459 -3.567; H -2.189 -2.468 -1.798; H -0.107 -1.145 -3.613; H -1.345 -0.311 -2.686; H 1.948 -1.775 -2.507; H 1.047 -3.042 -1.659; H 1.973 -1.857 -0.742"}}, {"species": "H2S", "name": "hydrogen sulfide", "formula": "H2S", "smiles": "S", "spin": "singlet"}, {"species": "Ti(NEtMe)3(SH)", "name": "tris(ethylmethylamido)(sulfanyl)titanium", "formula": "C9H25N3STi", "spin": "singlet", "starts_relaxed": {"by the learned potential": 48, "by DFT, until clearly higher": 2}, "in_PBE0-D3(BJ)": {"bonds_to_the_centre": [{"ligand": "NEtMe", "count": 3, "distances_Å": {"Ti–N": 1.87}, "bond_order": 1.07, "relaxed_force_constant_N_per_m": 338, "ligand's_intrinsic_charge_e": -0.23}, {"ligand": "SH", "count": 1, "distances_Å": {"Ti–S": 2.37}, "bond_order": 0.8, "relaxed_force_constant_N_per_m": 152, "ligand's_intrinsic_charge_e": -0.47}], "angles_degrees": {"N–Ti–N": [108, 109, 110], "N–Ti–S": [106, 111, 113]}, "centre's_charge_e": {"intrinsic": 1.23, "Bader": 2.05}, "dipole_moment_D": 3.02, "highest_filled_level_eV": -6.16, "orbital_gap_eV": 5.39, "zero_point_energy_kJ_per_mol": 892.0, "entropy_at_298_K_J_per_mol_K": 640, "strongest_harmonic_infrared_bands_[cm⁻¹,km/mol]": [[900, 151], [1025, 257], [1244, 110], [2974, 144], [2988, 329]], "atoms_Å": "Ti 0.000 0.000 0.000; C 0.250 -3.622 1.162; C -0.653 -2.400 1.212; N 0.042 -1.153 1.472; C 0.621 -1.036 2.782; H 0.752 -3.790 2.116; H 1.010 -3.499 0.388; H -0.333 -4.515 0.931; H -1.440 -2.544 1.967; H -1.171 -2.312 0.247; H -0.138 -1.191 3.562; H 1.421 -1.765 2.954; H 1.040 -0.039 2.915; C -2.493 0.552 -2.805; C -1.861 1.265 -1.621; N -1.771 0.466 -0.416; C -3.030 0.145 0.198; H -3.532 0.285 -2.603; H -1.943 -0.363 -3.033; H -2.483 1.193 -3.689; H -2.410 2.195 -1.406; H -0.846 1.583 -1.901; H -3.602 1.056 0.423; H -3.661 -0.489 -0.437; H -2.864 -0.384 1.137; C 3.222 2.003 -0.421; C 2.347 1.395 0.662; N 0.922 1.574 0.449; C 0.458 2.928 0.588; H 3.079 3.082 -0.498; H 2.989 1.550 -1.386; H 4.277 1.823 -0.205; H 2.620 1.810 1.645; H 2.559 0.320 0.716; H 0.883 3.600 -0.167; H -0.627 2.962 0.494; H 0.723 3.334 1.574; S 1.091 -1.165 -1.752; H 0.799 -0.266 -2.707"}}, {"species": "HNEtMe", "name": "ethylmethylamine", "formula": "C3H9N", "smiles": "CCNC", "spin": "singlet"}], "run_times": ["search over shapes, conformers and spins, with the learned potential OrbMol-v2, 4 runs (3 to 49 atoms): 16 to 634 s each on 4 vCPUs (AMD EPYC).", "PBE0-D3(BJ) relaxations and vibrations, in the DFT code (49 atoms): 437 s on 32 vCPUs (AMD EPYC).", "single points in four functionals, with PBE0's charges and bond orders, in the DFT code, 2 runs (49 to 52 atoms): 184 to 395 s each on 32 vCPUs (AMD EPYC, Intel Xeon).", "PBE0-D3(BJ) relaxations and vibrations, in the DFT code, 2 runs (3 to 13 atoms): 8 to 25 s each on 4 vCPUs (AMD EPYC).", "single points in four functionals, with PBE0's charges and bond orders, in the DFT code, 2 runs (3 to 13 atoms): 10 to 39 s each on 4 vCPUs (AMD EPYC).", "PBE0-D3(BJ) relaxations and vibrations, in the DFT code (39 atoms): 922 s on 16 vCPUs (AMD EPYC).", "single points in four functionals, with PBE0's charges and bond orders, in the DFT code (39 atoms): 349 s on 16 vCPUs (AMD EPYC).", "search for the saddle point, with the learned potential OrbMol-v2, 2 runs (52 atoms): 5,520 to 7,081 s each on 4 vCPUs (AMD EPYC).", "PBE0-D3(BJ) saddle search and vibrations, in the DFT code (52 atoms): 712 s on 32 vCPUs (Intel Xeon)."]}